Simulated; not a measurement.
{"formula": "SmB3O6", "space_group": "C2/c", "property": "band gap", "method": {"name": "HSE06, without phonons or spin–orbit coupling", "program": "our DFT code"}, "notes": ["HSE06's band edges were sought on its k-mesh, at points where the ground state's bands lie at or near their edges, and where its own levels pointed to a narrower gap. So a place that symmetry doesn't fix is usually taken from those bands, and is only rough.", "Real 4f levels can lie within the gap, and absorb light below it.", "Coordinates of k are in the reciprocal axes of the conventional cell.", "The remaining notes are on the crystal's structure and ground state.", "A real form can lie above another if it is made at high pressure or temperature. DFT can also misrank two forms, as r²SCAN puts rutile above anatase, and hcp Co above bcc.", "Sm is calculated as trivalent, with its 4f electrons held in the core, so their moment and levels are left out. Its PAW file is pslibrary's, regenerated with an added f projector that was set by agreement with VASP.", "Sm's empty 4f level may really lie below the conduction band, and narrow the gap."], "caution": "The crystal's structure or ground state is in some doubt; see the notes after the results.", "values": {"band_gap_eV": 7.45, "gap_type": "indirect", "valence_top_at": "near k = (0, 0.76, 0)", "conduction_bottom_at": "zone-boundary point k = (0.5, 0.5, 0)", "least_direct_gap_eV": 7.55, "least_direct_gap_at": "near k = (0, 0.48, 0)"}, "structure": {"cell": {"a": 9.711, "b": 8.047, "c": 6.284, "beta": 126.3}, "sites": [["Sm", "4e", 0, 0.1995, 0.25], ["B", "4e", 0, 0.7796, 0.25], ["B", "8f", 0.2251, 0.4347, 0.0864], ["O", "8f", 0.1051, 0.1104, 0.7092], ["O", "8f", 0.1018, 0.3127, 0.9945], ["O", "8f", 0.2003, 0.4092, 0.503]], "relaxed_in": "r²SCAN", "starting_structure": "a measured one from the Crystallography Open Database"}, "ground_state": {"method": "r²SCAN", "program": "our DFT code", "energy_above_hull_meV_per_atom": 17, "band_gap_eV": 6.28, "magnetic_order_without_4f_moments": "none"}, "notes_on_the_results": {"notes": ["The remaining notes are on the crystal's structure and ground state.", "The crystal lies 17 meV per atom above another structure of this formula, one from the Materials Project in space group Pnma."], "on_the_method": {"known_error": "In our tests on 19 crystals other than halides to which it gave over 6 eV, HSE06 missed the measured gap, mostly an edge of absorption, by 0.65 eV on average, and was usually too narrow."}}, "run_times": {"this_property": ["Our DFT code, HSE06 single point with band energies (20 atoms, 3×3×3 k-mesh, bands at 7 k-points): 51 s on 16 vCPUs (AMD EPYC)."]}}